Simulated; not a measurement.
{"formula": "C35H24Cu2N2O14", "space_group": "P-1", "property": "relaxed structure and formation energy", "method": {"name": "r²SCAN+rVV10", "program": "dft", "known_error": "On molecular and organic crystals with hydrogen in our tests, none with a Hubbard U, it put 14 formation energies 0.1 eV per atom below their measured enthalpies, and made volumes 5% too small, on average. Its competing phases and elements may have used any of our builds. Put on one zero, their energies agreed within 0.13 meV per atom in nine of ten, but about one magnetic run in fifty ended in another state."}, "notes": ["The hull is built from a list of measured and predicted phases of these elements, in the same method. Most of those were relaxed by a learned potential and then loosely by DFT, which in a few left the potential's cell as it was.", "In our tests the cohesive energies of 22 transition metals missed by 0.4 eV per atom on average, and a compound carries its elements' errors in proportion.", "The formation energy leaves out zero-point energy, which matters with so much hydrogen.", "An organic compound can lie far above the hull and still keep, since its bonds change only over high barriers.", "The groups are judged by their atoms' distances, and leave out bonds to metals.", "A label such as H1 counts that element's sites, in the structure's order.", "The formation energy is relative to N₂ molecules, H₂ molecules, fcc Cu, graphite and O₂ molecules.", "Our list of phases has no other structure of this formula, so none was compared.", "r²SCAN binds monovalent Cu in oxides too weakly against divalent Cu and the metal, by about 0.1 eV for each Cu atom in our test against measurement. So it makes Cu₂O unstable against CuO and Cu, though the real one is stable.", "Without a U, the gap in r²SCAN+rVV10 of a compound with moments on an open d shell can be several times too narrow.", "r²SCAN+rVV10 can choose the wrong magnetic order, or give one to a crystal that really has none."], "values": {"formation_energy_eV_per_atom": -0.355, "energy_above_hull_meV_per_atom": 213, "cohesive_energy_eV_per_atom": 5.34, "band_gap_eV": 1.31, "gap_is_direct": true, "least_direct_gap_eV": 1.31, "density_g_per_cm3": 1.65, "volume_Å3_per_atom": 10.75, "magnetic_order": "antiferromagnetic", "kind_of_order_is_decided_in_this_method": true, "net_moment_μB_per_formula_unit": 0.0, "covalent_groups_of_non_metals_per_formula_unit": {"C4H4N2": 1, "C7H5O2": 4, "CO2": 3}, "dimensions_of_bonding": 1, "is_polar": false, "nearest_neighbours_Å": {"H–C": 1.08, "C–O": 1.16, "N–C": 1.33, "C–C": 1.39, "Cu–O": 1.96}, "neighbours": {"N": "2 C at 1.33 Å (118° apart) and 1 Cu at 2.13 Å", "H1, H2, H3, H4, H5, H6, H7, H8, H9, H10, H11 and H12": "1 C at 1.08 to 1.09 Å", "Cu": "4 O (1 at 1.96 and 3 at 1.97 Å), 1 N at 2.13 Å and 1 Cu at 2.50 Å [CuO₄N square pyramid]", "C1 and C6": "2 O at 1.16 Å (180° apart)", "C2 and C7": "1 H at 1.08 Å, 1 N at 1.33 Å and 1 C at 1.39 Å (N–C–C 121°)", "C3, C4, C5, C8, C10, C11, C12, C14, C16 and C18": "1 H at 1.08 to 1.09 Å and 2 C at 1.39 to 1.40 Å (C–C–C 120°)", "C9 and C15": "3 C at 1.39 to 1.49 Å", "C13 and C17": "2 O at 1.26 to 1.27 Å (125° apart) and 1 C at 1.49 Å", "O1, O2 and O3": "1 C at 1.16 Å", "O4, O5, O6 and O7": "1 C at 1.26 to 1.27 Å and 1 Cu at 1.96 to 1.97 Å (C–O–Cu 117 to 125°)"}, "lowest_mixture_of_other_formulas": [{"formula": "C", "share_of_atoms": 0.422}, {"formula": "H2O", "space_group": "R-3", "share_of_atoms": 0.273, "formation_energy_eV_per_atom": -1.067, "structure_is_from": "the Materials Project"}, {"formula": "NH4HCO3", "space_group": "Pccn", "share_of_atoms": 0.26, "formation_energy_eV_per_atom": -0.965, "structure_is_from": "the Materials Project"}, {"formula": "Cu", "share_of_atoms": 0.026}, {"formula": "CO2", "space_group": "Pa-3", "share_of_atoms": 0.019, "formation_energy_eV_per_atom": -1.384, "structure_is_from": "the Materials Project"}], "energy_above_that_mixture_meV_per_atom": 213}, "structure": {"cell": {"a": 9.475, "b": 10.035, "c": 10.865, "alpha": 70.62, "beta": 66.12, "gamma": 63.01}, "sites": [["N", "2i", 0.148, 0.4853, 0.5073], ["H", "2i", 0.0096, 0.6026, 0.6681], ["H", "2i", -0.0011, 0.8923, 0.6259], ["H", "2i", 0.0631, 0.7084, 0.2624], ["H", "2i", 0.1842, 0.8553, 0.3021], ["H", "2i", 0.2164, 0.0888, 0.1456], ["H", "2i", 0.2638, 0.3715, 0.3445], ["H", "2i", 0.2424, 0.1996, 0.6913], ["H", "2i", 0.2522, 0.2194, 0.9043], ["H", "2i", 0.3678, 0.6668, 0.0882], ["H", "2i", 0.3897, 0.0794, 0.2714], ["H", "2i", 0.4231, 0.9514, 0.6146], ["H", "2i", 0.4033, 0.7964, 0.8452], ["Cu", "2i", 0.3748, 0.4848, 0.5029], ["C", "1a", 0, 0, 0], ["C", "2i", 0.004, 0.5571, 0.5933], ["C", "2i", 0.0516, 0.9, 0.3176], ["C", "2i", 0.0172, 0.1844, 0.7029], ["C", "2i", 0.0498, 0.9606, 0.6412], ["C", "2i", 0.1296, 0.5725, 0.9898], ["C", "2i", 0.1451, 0.4283, 0.414], ["C", "2i", 0.1881, 0.132, 0.6787], ["C", "2i", 0.2208, 0.9066, 0.6182], ["C", "2i", 0.2898, 0.9937, 0.6354], ["C", "2i", 0.3077, 0.1419, 0.0953], ["C", "2i", 0.3272, 0.215, 0.9599], ["C", "2i", 0.329, 0.7559, 0.5762], ["C", "2i", 0.405, 0.1371, 0.1654], ["C", "2i", 0.4448, 0.2834, 0.8934], ["C", "2i", 0.4575, 0.7216, 0.036], ["C", "2i", 0.4647, 0.3634, 0.7482], ["C", "2i", 0.478, 0.7941, 0.9002], ["O", "2i", 0.0278, 0.8863, 0.9726], ["O", "2i", 0.0947, 0.5985, 0.8912], ["O", "2i", 0.1641, 0.5472, 0.0885], ["O", "2i", 0.2591, 0.6836, 0.561], ["O", "2i", 0.3636, 0.3762, 0.6929], ["O", "2i", 0.4182, 0.5872, 0.3094], ["O", "2i", 0.483, 0.7109, 0.5586]], "relaxed_in": "r²SCAN+rVV10", "before_relaxation": {"source": "a measured one from the Crystallography Open Database", "space_group": "P-1", "cell": {"a": 9.621, "b": 10.242, "c": 10.939, "alpha": 70.58, "beta": 66.01, "gamma": 63.08}, "sites": [["N", "2i", 0.1458, 0.4895, 0.5045], ["H", "2i", 0.0031, 0.6001, 0.6569], ["H", "2i", 0.0126, 0.8995, 0.6296], ["H", "2i", 0.0275, 0.7315, 0.279], ["H", "2i", 0.1476, 0.8663, 0.309], ["H", "2i", 0.2321, 0.0978, 0.1343], ["H", "2i", 0.2421, 0.3856, 0.3492], ["H", "2i", 0.2557, 0.1764, 0.6801], ["H", "2i", 0.2648, 0.2196, 0.9067], ["H", "2i", 0.3836, 0.672, 0.0834], ["H", "2i", 0.3898, 0.0945, 0.2518], ["H", "2i", 0.4185, 0.9445, 0.6139], ["H", "2i", 0.4216, 0.7913, 0.8556], ["Cu", "2i", 0.3715, 0.4874, 0.5027], ["C", "1a", 0, 0, 0], ["C", "2i", 0.0039, 0.5576, 0.5914], ["C", "2i", 0.033, 0.9058, 0.3232], ["C", "2i", 0.0386, 0.1747, 0.6933], ["C", "2i", 0.0623, 0.9555, 0.6397], ["C", "2i", 0.1287, 0.5793, 0.9911], ["C", "2i", 0.1424, 0.4331, 0.4129], ["C", "2i", 0.207, 0.1198, 0.6697], ["C", "2i", 0.2313, 0.898, 0.617], ["C", "2i", 0.3034, 0.9819, 0.631], ["C", "2i", 0.3094, 0.1452, 0.0899], ["C", "2i", 0.3293, 0.2173, 0.9545], ["C", "2i", 0.3338, 0.7488, 0.5776], ["C", "2i", 0.4034, 0.1431, 0.1595], ["C", "2i", 0.443, 0.2855, 0.8896], ["C", "2i", 0.4623, 0.7179, 0.0396], ["C", "2i", 0.4635, 0.3639, 0.7454], ["C", "2i", 0.485, 0.7894, 0.9043], ["O", "2i", 0.0202, 0.8906, 0.9784], ["O", "2i", 0.0959, 0.6033, 0.8935], ["O", "2i", 0.161, 0.5552, 0.0893], ["O", "2i", 0.262, 0.6805, 0.5626], ["O", "2i", 0.3624, 0.3805, 0.6904], ["O", "2i", 0.4185, 0.5918, 0.3125], ["O", "2i", 0.4851, 0.7021, 0.5604]]}}, "measured": ["Measured at 90 K: a = 9.621 Å, b = 10.242 Å, c = 10.939 Å, α = 70.58°, β = 66.01° and γ = 63.08° (Journal of the American Chemical Society, 2010; COD 4102105). The relaxed volume is 4.1% smaller. In the measured cell, the relaxed fractional coordinates put every atom but H within 0.19 Å of its measured place, and every H within 0.34 Å. A measured place of H is often rough, above all where it was found with X-rays, which hardly see H and put it too near the atom that it is bonded to. One C atom's 2 nearest O in the measured crystal lie at a mean of 1.14 Å, and in the relaxed one the same atoms lie at a mean of 1.16 Å. Either the calculation or the measurement may be at fault, since published coordinates are often much less sure than the cell."], "notes_on_the_results": {"notes": ["DFT reaches this structure both by itself and after a learned potential has taken the relaxation's first steps. No distortion of lower symmetry was looked for, except any that an order of spins or orbitals brings, so the crystal may be unstable against one.", "The strongest bonds, judged by their lengths, form chains and separate CO₂ groups, and the shortest contact between those is H–H at 2.41 Å. That joins two of one kind of part, and not parts of different kinds. Between atoms other than H it is C–O at 2.81 Å.", "The band gap is direct, at the zone-boundary point k = (0.5, 0.5, 0.5). The conduction bands are as low at the zone-boundary point k = (0, 0.5, 0.5), to within 0.01 eV. Here k is in the reciprocal axes of the conventional cell."]}, "run_times": {"relaxation_and_ground_state": ["The learned potential PET-MAD, first guess at the structure, which DFT may not use (77 atoms): 56 s on 4 vCPUs (AMD EPYC).", "r²SCAN+rVV10 single point, 27 runs: from 14 s (77 atoms, 18 k-points, light settings) to 71 s (77 atoms, 4×4×4 k-mesh, spin-polarised) on 16 vCPUs (AMD EPYC), summing to 14 min.", "r²SCAN+rVV10 relaxation, 6 runs (77 atoms, spin-polarised): from 21 s (12 k-points, 2 steps) to 2.4 min (3×3×3 k-mesh, 13 steps) on 16 vCPUs (AMD EPYC), summing to 7.5 min.", "r²SCAN+rVV10 single point with band energies, 3 runs (77 atoms, 48 k-points, spin-polarised): from 1.8 min (bands at 30 k-points) to 3.1 min (bands at 68 k-points) on 16 vCPUs (AMD EPYC), summing to 7.0 min.", "Together these used 7.7 vCPU-hours."]}}